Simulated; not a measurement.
{"formula": "GeSe2F5", "space_group": "C2/m", "property": "surface energy and work function", "of": {"face": "(0 1 0)", "termination": "GeSe2F5, with GeSe2F5 at 1.83 Å beneath it as cut"}, "method": {"name": "r²SCAN+rVV10 on a slab", "program": "dft", "known_error": "In our r²SCAN tests, work functions were 0.2 eV too low on average and up to 0.7 (37 faces of 16 crystals), and five elements' mean surface energies within 21% of measurement; compounds' are untested."}, "notes": ["The surface stress is rough: in our test on one face of a metal, it went from 0.8 to 1.9 N/m with the mesh and the thickness.", "Layers, chains or molecules can stay where the learned potential left them, with forces under the limit, so the outer atoms' moves are unsure.", "The cut breaks 2.9 Ge–F (1.83 Å) and 2.9 Se–Se (2.38 Å) bonds per nm², for the two new faces together.", "The slab is bare and stoichiometric. A learned potential (PET-OMat) chose its cut and starting positions, from which r²SCAN+rVV10 relaxed it, with its middle held. A reconstruction may have been missed, and no other thickness was tried."], "caution": "Some of these results are doubtful; see the notes after them.", "values": {"surface_energy_J_per_m2": null, "work_function_eV": 7.22, "tensile_surface_stress_averaged_over_directions_N_per_m": -0.2, "outer_atoms_move_out_from_slab_middle_A": {"F": {"least": -0.01, "greatest": 0.9}, "Se": -0.25, "Ge": 0.13}}, "structure": {"cell": {"a": 11.262, "b": 3.668, "c": 6.197, "beta": 94.84}, "sites": [["Ge", "2a", 0, 0, 0], ["Se", "4i", 0.2857, 0, 0.6095], ["F", "2b", 0, 0.5, 0], ["F", "4i", 0.021, 0, 0.7233], ["F", "4i", 0.1575, 0, 0.0686]], "relaxed_in": "r²SCAN+rVV10", "starting_structure": "a calculated one from the Alexandria database", "slab": {"atoms": 48, "thickness_A": 11.0, "surface_cell": {"a": 6.2, "b": 11.26, "gamma": 94.8}}}, "ground_state": {"method": "r²SCAN+rVV10", "program": "dft", "energy_above_hull_meV_per_atom": 32, "magnetic_order": "none"}, "notes_on_the_results": {"notes": ["Relaxed in a learned potential, the crystal would itself distort in this face's cell. That may have lowered the surface energy by up to 0.17 J/m², so it isn't given as a value. The slab's free planes may have distorted too, so its other values are less sure.", "The remaining notes are on the crystal's structure and ground state.", "The crystal's relaxation began in space group P-1 with 8 atoms in the primitive cell, and ended within 0.03 Å of the higher symmetry of space group C2/m.", "In our runs, under 1% of the halogen-rich crystals that began from a measured structure were metals without moments. So the real crystal may distort, split its valences or take moments, and have a gap, though HSE06 seldom opened one in such a metal's own structure."]}, "run_times": {"this_property": ["The learned potential PET-OMat, first guess at the structure, which DFT may not use (8 atoms): 11 s on 4 vCPUs (Intel Xeon).", "The learned potential PET-OMat, screening and relaxations of candidate slabs, 3 runs (at most 112 atoms): from 1.9 min (1 face) to 12 min (14 faces) on 16 vCPUs, summing to 16 min.", "r²SCAN+rVV10 relaxation in a fixed cell, 3 runs (cell with vacuum): from 33 s (24 atoms, 50 k-points, 5 steps) to 4.5 min (48 atoms, 35 k-points, 18 steps) on 16 vCPUs (AMD EPYC), summing to 7.5 min.", "r²SCAN+rVV10 single point, 6 runs: from 38 s (24 atoms, 105 k-points, cell with vacuum) to 2.8 min (48 atoms, 80 k-points, cell with vacuum) on 16 vCPUs, summing to 7.8 min.", "Together these used 8.4 vCPU-hours.", "These runs were for 3 cuts of its faces together."]}}